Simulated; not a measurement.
{"formula": "SrAl2Si2", "space_group": "P-3m1", "property": "plasma frequency and Fermi velocity", "method": {"name": "r²SCAN", "program": "The DFT code and BoltzTraP2 26.3.1", "known_error": "In our tests on 28 metals, its plasma frequencies missed the measured ones by 13% in the median and were mostly too high, most of all in the magnets Fe and FeSn, at 1.7 and 2.6 times the measured."}, "notes": ["BoltzTraP2 interpolated the bands from 1600 irreducible k-points. The sums over the Fermi surface are at 300 K, without spin–orbit coupling. The plasma frequency is Drude's, unscreened. All electrons are taken to have one mean free path λ, which isn't calculated. Correlations that make electrons heavier are left out."], "caution": "Some of these results are doubtful; see the notes after them.", "structure": {"cell": {"a": 4.191, "c": 7.442}, "sites": [["Sr", "1a", 0, 0, 0], ["Al", "2d", "1/3", "2/3", 0.3757], ["Si", "2d", "1/3", "2/3", 0.7226]], "relaxed_in": "r²SCAN", "starting_structure": "a calculated one from the Materials Project"}, "values": {"plasma_frequency_eV": 1.19, "rms_fermi_velocity_1e5_m_per_s": 3.88, "resistivity_times_mean_free_path_1e-16_ohm_m2": 143, "lowest_plasma_frequency_eV": 0.71, "highest_plasma_frequency_eV": 1.37, "resistivity_times_mean_free_path_along_best_axis_1e-16_ohm_m2": 113, "resistivity_times_mean_free_path_along_worst_axis_1e-16_ohm_m2": 315}, "ground_state": {"method": "r²SCAN", "program": "dft", "energy_above_hull_meV_per_atom": 0, "magnetic_order": "none"}, "notes_on_the_results": {"notes": ["The plasma frequency is 1.37 eV in the ab plane and 0.71 along c, with a root mean square of 1.19.", "The resistivity times λ is 113 × 10⁻¹⁶ Ω m² in the ab plane and 315 along c, with a harmonic mean of 143.", "In this method it has few carriers, whose number rests on a slight overlap of the bands, so these figures are only rough.", "The remaining notes are on the crystal's structure and ground state.", "Learned potentials relaxed some other structures of this formula and put them higher, and DFT didn't calculate them, so one may still be lower."]}, "run_times": {"this_property": ["r²SCAN single point with band energies, 5 runs (5 atoms, 450 k-points): from 7 s (bands at 94 k-points) to 11 s (bands at 320 k-points) on 4 vCPUs, summing to 47 s.", "r²SCAN single point with band energies, 2 runs (5 atoms, 450 k-points): 4 s (bands at 604 k-points) and 8 s (bands at 1,600 k-points) on 16 vCPUs (AMD EPYC).", "BoltzTraP2, band interpolation and Boltzmann transport, 4 runs (5 atoms, 4 bands): from 5 s (94 irreducible k-points) to 16 s (1,600 irreducible k-points) on 4 vCPUs (Intel Xeon), summing to 32 s.", "Together these used 8.5 vCPU-minutes."]}}